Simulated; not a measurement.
{"formula": "V3C2As", "space_group": "P6_3/mmc", "property": "magnetic ground state among collinear orders", "method": {"name": "r²SCAN", "program": "dft", "known_error": "On metals of V to Ni other than oxides and halides in our tests, it told rightly whether a magnet has a net moment or is an antiferromagnet in 82 of 96, made strong magnets' net moments 14% too large on average, and gave moments to 13 of 22 that have no magnetic order. Its competing phases and elements may have used any of our builds. Put on one zero, their energies agreed within 0.13 meV per atom in nine of ten, but about one magnetic run in fifty ended in another state."}, "notes": ["The moments are spins alone, and a site's is that within a sphere whose radius is about 0.4 of its atom's shortest bond.", "A label such as V1 counts that element's sites, in the structure's order.", "The polarisation is averaged over about 0.1 eV.", "Moments that are too large can reverse the polarisation's sign, as they do in iron.", "In our tests r²SCAN made most magnetic metals' net moments too large, a few by over half. A weak moment can be several times too large, and even a large one may not be real."], "caution": "Some of these results are doubtful; see the notes after them.", "values": {"magnetic_order": "ferromagnetic", "kind_of_order_is_decided_in_this_method": false, "net_moment_μB_per_formula_unit": 0.46, "magnetisation_T": 0.082, "site_moments_μB": {"V1": -0.06, "V2": 0.23}, "spin_polarisation_at_fermi_level_percent": 12, "list_of_orders": [{"order": "parallel spins", "energy_meV_per_magnetic_atom": -1.4}, {"order": "no moments", "energy_meV_per_magnetic_atom": 0}]}, "structure": {"cell": {"a": 3.042, "c": 16.199}, "sites": [["V", "2a", 0, 0, 0], ["V", "4f", "1/3", "2/3", 0.1355], ["C", "4f", "1/3", "2/3", 0.5743], ["As", "2b", 0, 0, 0.25]], "relaxed_in": "r²SCAN", "starting_structure": "a calculated one from the Open Quantum Materials Database"}, "ground_state": {"method": "r²SCAN", "program": "dft", "energy_above_hull_meV_per_atom": 62}, "notes_on_the_results": {"notes": ["By their coarse meshes of k-points, the list's energies can be several meV off.", "The magnetic order is undecided, since the lowest states are too close to rank with confidence. One of them has no moments, and the values are for another. DFT often gives a metal weak moments that the real one lacks, so this one's may not be real.", "No state is clearly lower than this one, of those found from ten collinear starts. The list's distances and energies, per magnetic atom, are from rougher runs with fewer k-points, on the structure relaxed from parallel spins. With the full k-points, and relaxed only where that promised a gain, the best other state lies 0.6 meV per magnetic atom higher. One rougher run, whose opposed spins are slight within the atomic spheres, ended 1.3 meV per magnetic atom above parallel spins, and isn't counted among the other states. The atoms that count as magnetic here are 2/3 of the V."]}}